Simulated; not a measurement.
{"formula": "Ca3N2", "space_group": "Ia-3", "property": "orbital make-up of the electronic states", "method": {"name": "r²SCAN, with Löwdin's projections of the states", "program": "our DFT code", "known_error": "In our tests on 61 crystals, our DFT code and VASP agreed within 0.05 eV on a centre and 1 point on a share nine times in ten, but another choice of orbitals often changes a share by 10 to 60% of itself, and typically moves a centre by 0.1 eV, or by 0.3 for an early metal's d and 0.7 for a metal's p."}, "notes": ["Our DFT code projects the states on free atoms' orbitals, made orthogonal by Löwdin's method, and our own script averages over energy, so counts and shares are approximate.", "A shell's centre is the mean energy of the middle 80% of its filled states, over all its element's atoms, and its marks are the means around their 10% and 90% points. Its count includes its share of the bonds, so a formally empty shell has one too.", "What a shell has below the lowest energy that is counted, as in the 2s bands of N, O and F, is left out, so its count can be short.", "Energies are from the valence-band top, and states are counted down to −12 eV. A shell may have gaps between its marks, so its centre is a mean and needn't be a level. Weight in a distant band can pull a mark far out, and the centre too.", "The shares of the highest filled and the lowest empty state are means over any states that are degenerate with them. Those within 0.3 eV can differ, since a flatter band nearby can outweigh that state.", "The empty d shell of Ca is projected on for the shares, and not for the counts.", "The d shell of Ca is wide enough to take in part of the neighbours' states, so its weight in the filled states can be too high.", "The remaining notes are on the crystal's structure and ground state.", "The gap in r²SCAN is typically 20 to 30% too narrow, by our tests."], "caution": "Some of these results are doubtful; see the notes after them.", "values": {"filled_shells": {"N 2p": {"electrons_per_atom": 4.9, "centre_eV": -0.57, "lower_mark_eV": -1.4, "upper_mark_eV": -0.1}}, "shares_within_0.3_eV_of_the_valence_band_top_percent": {"N 2p": 81, "Ca 3d": 15, "the rest": 4}, "shares_within_0.3_eV_of_the_conduction_band_bottom_percent": {"Ca 3d": 14, "N 2p": 6, "the rest": 80}, "shares_of_the_highest_filled_state_percent": {"N 2p": 88, "Ca 3d": 7, "the rest": 5}, "shares_of_the_lowest_empty_state_percent": {"Ca 3d": 13, "N 2p": 1, "the rest": 86}}, "structure": {"cell": {"a": 11.402}, "sites": [["Ca", "48e", 0.096, 0.1396, 0.6326], ["N", "8a", 0, 0, 0], ["N", "24d", 0.2893, 0, 0.25]], "relaxed_in": "r²SCAN", "starting_structure": "a calculated one from the Materials Project"}, "ground_state": {"method": "r²SCAN", "program": "our DFT code", "energy_above_hull_meV_per_atom": 0, "magnetic_order": "none"}, "notes_on_the_results": {"notes": ["The rest of the states lies in shells that aren't named, such as most elements' outer s, or in no orbital, as between the atoms. At the conduction-band bottom it is so large that the named shells are a poor description. Most metals' empty p shells aren't projected on, so their neighbours' counts and shares take in part of that weight."]}, "run_times": {"this_property": ["Our DFT code, r²SCAN single point with density of states, 2 runs (40 atoms, 3×3×3 k-mesh, 7×7×7 k-mesh for the density of states): 33 to 44 s each on 16 vCPUs (AMD EPYC).", "Of these, the runs added for the analysis of the shells (methods run: r²SCAN) used 12 vCPU-minutes.", "Of these, the runs added for the analysis of the band edges (methods run: r²SCAN) used 8.8 vCPU-minutes.", "A calculation may also rest on runs that weren't added for it."]}}